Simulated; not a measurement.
{"formula": "CsPd2Hg", "space_group": "R-3m", "property": "relaxed structure and formation energy", "method": {"name": "r²SCAN", "program": "our DFT code", "known_error": "On alloys and other crystals with few anions or none in our tests, it missed measured formation enthalpies by 0.05 eV per atom and volumes by 1.5% on average. Its competing phases and elements may have used any of our builds. Put on one zero, their energies agreed within 0.13 meV per atom in nine of ten, but about one magnetic run in fifty ended in another state."}, "notes": ["A learned potential took the relaxation's first steps, and DFT finished it. No distortion of lower symmetry was looked for, except any that an order of spins or orbitals brings, so the crystal may be unstable against one.", "The values with spin–orbit coupling rest on a further run, with no atom moved. All the others leave it out. In our tests on six compounds, our DFT code and VASP differed by 0.01 eV per atom on average in the coupling's effect on the formation energy.", "The hull is built from a list of measured and predicted phases of these elements, in the same method. Most of those were relaxed by a learned potential and then loosely by DFT, which in a few left the potential's cell as it was.", "In our tests the cohesive energies of 22 transition metals missed by 0.4 eV per atom on average, and a compound carries its elements' errors in proportion.", "The states at the Fermi level are averaged over about 0.1 eV.", "Our list of phases has no other structure of this formula, so none was compared."], "structure": {"cell": {"a": 4.714, "c": 18.668}, "sites": [["Cs", "3a", 0, 0, 0], ["Pd", "6c", 0, 0, 0.1753], ["Hg", "3b", 0, 0, 0.5]], "relaxed_in": "r²SCAN", "before_relaxation": {"source": "a calculated one from the Alexandria database", "space_group": "R-3m", "cell": {"a": 4.778, "c": 18.789}, "sites": [["Cs", "3a", 0, 0, 0], ["Pd", "6c", 0, 0, 0.1756], ["Hg", "3b", 0, 0, 0.5]]}}, "values": {"formation_energy_eV_per_atom": -0.214, "energy_above_hull_meV_per_atom": 0, "cohesive_energy_eV_per_atom": 2.55, "band_gap_eV": 0.0, "states_at_fermi_level_per_eV_per_atom": 0.28, "unenhanced_sommerfeld_coefficient_mJ_per_K2_per_mol_of_atoms": 0.67, "density_g_per_cm3": 7.58, "volume_Å3_per_atom": 29.93, "magnetic_order": "none", "formation_energy_with_spin_orbit_eV_per_atom": -0.232, "band_gap_with_spin_orbit_eV": 0.0, "states_at_fermi_level_with_spin_orbit_per_eV_per_atom": 0.29, "dimensions_of_bonding": 3, "is_polar": false, "nearest_neighbours_Å": {"Pd–Hg": 2.73, "Cs–Pd": 3.27}, "neighbours": {"Cs": "8 Pd (2 at 3.27 and 6 at 4.01 Å, the nearest two 180° apart) and 6 Hg at 4.13 Å", "Pd": "3 Hg at 2.73 Å, 3 Pd at 2.74 Å and 4 Cs (1 at 3.27 and 3 at 4.01 Å)", "Hg": "6 Pd at 2.73 Å and 6 Cs at 4.13 Å"}, "lowest_mixture_of_other_formulas": [{"formula": "Cs2Pd2Hg", "space_group": "R-3m", "share_of_atoms": 0.481, "formation_energy_eV_per_atom": -0.213, "structure_is_from": "Alexandria"}, {"formula": "Pd3Hg", "space_group": "I4/mmm", "share_of_atoms": 0.308, "formation_energy_eV_per_atom": -0.172, "structure_is_from": "the Materials Project"}, {"formula": "Cs3Pd4Hg4", "space_group": "I-43m", "share_of_atoms": 0.211, "formation_energy_eV_per_atom": -0.278, "structure_is_from": "OQMD"}], "energy_above_that_mixture_meV_per_atom": 0}, "notes_on_the_results": {"notes": ["The formation energy is relative to bcc Cs, fcc Pd (ferromagnetic in r²SCAN, unlike the real metal; the moments lower that metal by about 10 meV per Pd atom) and solid Hg.", "The relaxed crystal is itself among the listed phases, one from Alexandria.", "No lower state came from starting with parallel spins."]}, "run_times": {"relaxation_and_ground_state": ["The learned potential PET-MAD, first guess at the structure, which DFT may not use (4 atoms): 10 s on 4 vCPUs (AMD EPYC).", "Our DFT code, r²SCAN single point, 4 runs (4 atoms): from 7 s (320 k-points, light settings) to 13 s (320 k-points, spin-polarised, light settings) on 4 vCPUs (Intel Xeon), summing to 40 s.", "Our DFT code, r²SCAN relaxation (4 atoms, 320 k-points, 5 steps): 18 s on 4 vCPUs (Intel Xeon).", "Our DFT code, r²SCAN relaxation (4 atoms, 1,936 k-points, 5 steps): 8 s on 16 vCPUs (AMD EPYC).", "Our DFT code, r²SCAN single point with band energies (4 atoms, 500 k-points, bands at 196 k-points): 21 s on 4 vCPUs (Intel Xeon).", "Our DFT code, r²SCAN single point with density of states (4 atoms, 1,323 k-points): 19 s on 4 vCPUs (Intel Xeon).", "Our DFT code, r²SCAN+SOC single point with density of states (4 atoms, 1,323 k-points): 11 s on 16 vCPUs (AMD EPYC).", "Together these used 12 vCPU-minutes."]}}